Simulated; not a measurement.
{"formula": "NaGdTiO4", "space_group": "P4/nmm", "property": "lattice thermal conductivity", "of": {"temperature_K": 300}, "method": {"name": "harmonic phonons by finite displacements in r²SCAN", "program": "Our DFT code for the forces and phonopy 4.13 for the interpolation, with our own scripts for the force constants and sums", "known_error": "In our tests of r²SCAN, 11 of 136 crystals with a measured structure had an imaginary mode, and in 7 crystals whose lowest mode was at 20i to 73i cm⁻¹, VASP's lay within 9 cm⁻¹ of it."}, "notes": ["The remaining notes are on the crystal's structure and ground state.", "A real form can lie above another if it is made at high pressure or temperature. DFT can also misrank two forms, as r²SCAN puts rutile above anatase, and hcp Co above bcc.", "The gap in r²SCAN is typically 20 to 30% too narrow, by our tests.", "r²SCAN can choose the wrong magnetic order, or give one to a crystal that really has none."], "caution": "Some of these results are doubtful; see the notes after them.", "values": {"conductivity_W_per_m_K": null}, "structure": {"origin_choice": 2, "cell": {"a": 3.7, "c": 12.826}, "sites": [["Na", "2c", 0.25, 0.25, 0.0828], ["Gd", "2c", 0.25, 0.25, 0.3939], ["Ti", "2c", 0.25, 0.25, 0.7678], ["O", "2c", 0.25, 0.25, 0.5672], ["O", "2c", 0.25, 0.25, 0.9044], ["O", "4f", 0.75, 0.25, 0.2709]], "relaxed_in": "r²SCAN", "starting_structure": "a calculated one from the Materials Project"}, "ground_state": {"method": "r²SCAN", "program": "our DFT code", "energy_above_hull_meV_per_atom": 21, "magnetic_order": "antiferromagnetic"}, "notes_on_the_results": {"notes": ["No conductivity was calculated, since the Boltzmann equation needs every phonon to be real.", "There are imaginary modes at 2 of the 6 wavevectors that were calculated. The lowest calculated mode is 116i cm⁻¹ at M. It has 71% of its kinetic energy on O and 28% on Gd, and moves the atoms mostly perpendicular to c. O moves furthest. So the crystal would distort at 0 K, unless zero-point motion prevents it. Heat can make such a structure stable, which harmonic phonons can't show.", "The remaining notes are on the crystal's structure and ground state.", "Another structure of this formula, one from the Materials Project in space group Pbcm, lies 7 meV per atom below the crystal."]}, "run_times": {"this_property": ["Our DFT code, r²SCAN single point (14 atoms, 128 k-points, spin-polarised): 31 s on 4 vCPUs (AMD EPYC).", "Our DFT code, r²SCAN single point, 40 runs (spin-polarised): from 17 s (14 atoms, 128 k-points) to 1.7 min (28 atoms, 64 k-points) on 16 vCPUs (AMD EPYC), summing to 28 min.", "Our DFT code, PBEsol single point, 2 runs (14 atoms, spin-polarised): 12 s (50 k-points) and 22 s (196 k-points) on 4 vCPUs.", "Our DFT code, PBEsol relaxation (14 atoms, 50 k-points, spin-polarised, 7 steps): 23 s on 4 vCPUs (AMD EPYC).", "Our DFT code, PBEsol single point with band energies, 2 runs (14 atoms, 196 k-points, spin-polarised): 23 s (bands at 12 k-points) and 30 s (bands at 45 k-points) on 4 vCPUs (AMD EPYC).", "Our DFT code, PBEsol DFPT permittivity and Born charges with their ground state (14 atoms, 100 k-points, further k-points of its own for the field's response, spin-polarised): 45 s on 16 vCPUs (AMD EPYC).", "phonopy, phonon spectrum and thermal properties from given force constants (14 atoms): 2 s on 4 vCPUs (AMD EPYC).", "phonopy, phonon density of states from given force constants (14 atoms): 2 s on 4 vCPUs (AMD EPYC).", "Together these used 7.7 vCPU-hours."]}}